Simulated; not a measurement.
{"formula": "RhZnSn4", "space_group": "I4/mcm", "property": "Mössbauer parameters", "of": {"nucleus": "119Sn"}, "method": {"name": "r²SCAN", "program": "dft", "known_error": "In our tests its isomer shifts missed 27 measured ones by 0.12 mm/s on average, and its splittings were typically a quarter off, and too large for tin(II)."}, "notes": ["The parameters are for atoms at rest. Velocities are for the γ ray of 23.87 keV. The splitting has the sign of eQVzz, for the excited level's tabulated quadrupole moment Q of −132 mb (Stone, IAEA, INDC(NDS)-0833, 2021).", "The isomer shift is against CaSnO₃ or SnO₂, from the density at the nucleus by a straight line that is fitted to the measured shifts of 27 sites. How well it ranks similar crystals hasn't been tested.", "Spin–orbit coupling is left out, which can move the gradients at and beside Sn. In our tests it moved some heavy elements' by next to nothing, and Bi's in Bi₂Se₃ by over half.", "The remaining notes are on the crystal's structure and ground state.", "r²SCAN puts grey tin, the reference for Sn, about 0.1 eV per atom too far below white tin, the metal (against the real difference in Mehl et al., arXiv:2010.07168). So a metal's formation energy can be about 0.1 eV too high for each Sn atom, as our fit to measured intermetallics also finds, with a wide scatter. That changes its energy above the hull only where elemental Sn is a competing phase."], "structure": {"cell": {"a": 6.771, "c": 11.283}, "sites": [["Rh", "4a", 0, 0, 0.25], ["Zn", "4c", 0, 0, 0], ["Sn", "16l", 0.1572, 0.6572, 0.1367]], "relaxed_in": "r²SCAN", "starting_structure": "a calculated one from the Alexandria database"}, "values": {"sites": {"Sn": {"isomer_shift_mm_per_s": 2.39, "quadrupole_splitting_mm_per_s": -0.37, "Vzz_1e21_V_per_m2": 4.0, "asymmetry": 0.8, "Vzz_axis": "at 78° to its shortest bond (to Rh)"}}}, "ground_state": {"method": "r²SCAN", "program": "dft", "energy_above_hull_meV_per_atom": 126, "magnetic_order": "none"}, "notes_on_the_results": {"notes": ["By Löwdin's projections, Sn's valence shell holds 1.57 s and 2.62 p electrons, of which the p orbital along the axis of Vzz holds 0.84 electrons, and the two across it 0.89 each on average. These counts move charge from anions to cations, so they compare only between sites with like neighbours, and to about 0.03 electron. In our tests an imbalance of under 0.2 electron followed the gradient poorly. In a few test crystals an s electron was worth about +3.6 mm/s of shift, and a p electron −0.4."]}, "run_times": {"this_property": ["r²SCAN single point with electric field gradients (12 atoms, 800 k-points): 8 s on 16 vCPUs (AMD EPYC).", "r²SCAN single point with electric field gradients (12 atoms, 432 k-points): 33 s on 4 vCPUs (Intel Xeon).", "r²SCAN single point (12 atoms, 432 k-points): 41 s on 4 vCPUs (Intel Xeon).", "Together these used 7.1 vCPU-minutes."]}}